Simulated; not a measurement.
{"film": "amorphous In–Ga–Zn oxide (In:Ga:Zn = 3:1:1)", "defect": "an oxygen vacancy", "series": "Oxygen vacancies in amorphous In–Ga–Zn oxide (In:Ga:Zn = 3:1:1), from site to site", "method": "Plane-wave PAW DFT in our DFT code, at the one k-point (¼, ¼, ¼) and at the film's own fixed lattice. r²SCAN found the structures, with the middle of a smooth cutoff at 330 eV in the searches and then at 540 eV. HSE06, DD-PBE0 and HISS are single points at those structures, at 510 eV. DD-PBE0 has 1/ε∞ = 0.26 of exact exchange, by the film's calculated ε∞, and HISS is a double range-separated hybrid. An even number of electrons was relaxed without spin, and then tested for a lower magnetic state in r²SCAN, but in the hybrids only at saddles with a narrow gap. \"HSE06, relaxed\" is no single point, but has each structure converged again in HSE06. At each charge DFT relaxed starting structures about the site, and for a full shell that stayed there a learned potential proposed more. The lowest form at the site was taken, which needn't be the lowest in the cell. Where hops were searched, it then settled, step by step, into any lower minimum that it reaches with its electrons kept, either over less than 0.2 eV or, if that minimum is no hop away, by a way no higher than its lowest hop. Values are for the settled form unless they say otherwise. A vacancy lies at that O site of the perfect film which is left over when all O are matched to those by the least movement, so it can move while trapped electrons stay on some of the same metals. An ionised one often settles at another site, and its main level then includes that move. Annealing, which wasn't done, would let an ionised one find lower sites and the glass close up further about it, and so raise its levels. A formation energy has the Fermi level at the conduction edge, counts O from ½O₂ and H from ½H₂ at rest, and has Kumagai and Oba's correction for a charge's images. A level (q/q′) is the Fermi level at which those charges tie. Levels are counted from the same method's conduction edge in the perfect cell, with its atoms at rest, so a negative one is in the gap and a positive one in the band. That edge is at Γ, from a 2×2×2 mesh. Electrons that spread over more than a quarter of the atoms are the band's, and give no value. Atoms' shares and charges, lengths and harmonic wavenumbers are r²SCAN's. A free energy adds the ideal gas and three modes for each atom that comes or goes, and no other change in the film's vibrations or edges. To see whether the glass itself had relaxed, each full shell's form was undone, with any missing O put back in the best of up to 25 holes. A form one hop away wasn't, and may include such a gain. It's the end of one of the lowest few hops, and others may end lower. In, Ga and Zn count as bonded to O within 2.65, 2.35 and 2.5 Å, and to H within 2.45, 2.2 and 2.25. A bond to O is broken or made if it passes that by 0.15 Å on both sides. Coordinates are in Å from the O, the vacant site, the H or the middle of two H.", "film's_making": "The film is modelled by 8 cubic, periodic and stoichiometric cells of 168 atoms, with no surface and no hydrogen of their own. A learned potential cooled each from a melt, at 10 K/ps from 1,900 to 700 K, at no pressure. r²SCAN relaxed the cells to zero pressure, though a cube keeps a shear stress of about 1 GPa, and aged them: it put a vacancy (neutral, and +2) or a proton at each O, or a hydride beside each metal atom, relaxed, undid that and relaxed again, and kept any form that was over 0.04 eV lower with no O–O or metal–metal bond. A wider search can still find lower ones. A sputtered or ALD film isn't made so, and its structure may differ.", "known_errors": "At 34 sites r²SCAN's search was repeated with twice the effort and another seed. Of their 60 forms, 49 kept their energy within 0.05 eV. Seven came out lower, by up to 0.4 eV (about 30% of r²SCAN's gap), and four higher, by up to 0.75. Forms in five compositions were relaxed again in cells eight times as large, in r²SCAN at the lower cutoff and with no new search. Some bare vacancies then gave their electrons to the band, and fell by 0.4 to 1.5 eV (30% of r²SCAN's gap or more), so the small cell can hold forms that a film wouldn't. They were all three neutral ones whose filled level lay within 0.3 eV of the conduction edge, three of 13 from there to 0.7, and seven of nine at +1 within 0.6, but none of 13 deeper forms. With electrons kept at the defect, 39 levels moved by 0.05 eV (root mean square; 4% of that gap), and 81 formation energies by 0.06, but 20 others, in which more than five atoms move over 0.5 Å, by 0.18 (15%). At the same structures, 16 r²SCAN levels differed in VASP by 0.04 eV, and 40 formation energies by 0.07 (root mean squares; 3 and 5% of the gap). From each method's conduction edge, 29 levels lay on average 0.57 eV higher in r²SCAN than in the RPA with G₀W₀'s edge, and 0.40 higher in HSE06 (19 and 14% of G₀W₀'s gap). DD-PBE0's and HISS's differed from the RPA's by 2 and 5% of it (root mean squares), though their gaps are 17% wider. Where the ionised vacancy barely stays at its site, how far it settles depends on the search. ", "lab_check": "We found no measured thermodynamic level or formation energy of this defect in an amorphous film, so those and their trends with composition are unchecked. In crystalline ZnO, each method makes the vacancy deep, with no stable +1 charge, as is observed. Its filled level's depth there was 32% (1.0 eV) less than its absorption peak's energy in HSE06, which misses our bar of 0.8 eV, and 9 to 11% less in DD-PBE0 and HISS. With no bar set, 53 neutral vacancies' filled levels in amorphous InGaZnO₄ were compared with the mean optical depths of states in two sorts of transistor, which were put down to vacancies only by comparison with DFT. On average HSE06's were 17 and 31% too shallow, DD-PBE0's 36 and 13% too deep, and HISS's within 15%. HSE06's gap of amorphous InGaZnO₄ is 21% under measured ones, and DD-PBE0's and HISS's are 8 to 9% over.", "cell": {"atoms": "In42 Ga14 Zn14 O98", "side_Å": 12.91, "film's_density_g/cm³": 6.27}, "site": "cell 7, site 151 (In4), an O that was chosen at random, apart from its cell's others", "that_O_in_the_perfect_film": {"its_metals_(and_how_many_O_each_has)": "In at 2.12 Å (5 O), In at 2.24 Å (5 O), In at 2.34 Å (6 O), In at 2.37 Å (6 O)", "Bader_charge_e": -1.31, "electron's_potential_energy_over_the_mean_at_O_eV": 0.04, "atoms_within_3.5_Å_xyz": "O 0.00 0.00 0.00; In 1.17 0.10 -1.76; In -0.09 -2.09 0.78; In -0.81 1.87 1.15; In -2.16 -0.16 -0.95; In 2.37 0.11 1.36; O -1.94 -1.96 -0.05; O -0.84 0.76 -2.55; O 1.13 1.73 2.00; O -2.62 1.09 0.61; O 1.51 -1.60 1.93; O 2.90 -0.76 -0.63; O 0.32 3.06 -0.29"}, "cell's_gap_eV": {"r²SCAN": 1.14, "HSE06": 2.19, "DD-PBE0": 2.97, "HISS": 3.07, "HSE06, relaxed": 2.24}, "calculated_static_permittivity_in_the_correction": 13.9, "charges": [{"charge": "+2", "starting_structures": "27, of which 8 went to another place or bonding", "has_settled_at_another_O_site": {"its_metals_(and_how_many_O_each_has)": "In at 2.23 Å (5 O), In at 2.25 Å (5 O), In at 2.26 Å (6 O), In at 2.30 Å (6 O)", "Bader_charge_e": -1.29, "electron's_potential_energy_over_the_mean_at_O_eV": 0.17}, "from_the_chosen_site_Å": 3.06, "film's_change": {"furthest_move": "O by 3.04 Å", "move_over_0.5_Å": "10 O, 2 Zn and 3 In", "bonds_broken": "7 In–O, 3 Ga–O and 3 Zn–O", "bonds_made": "6 In–O and 2 Zn–O"}, "atoms_within_3.5_Å_xyz": "O -0.03 1.58 0.30; In -1.59 0.96 -1.13; O 1.60 -0.25 1.67; In 2.17 1.14 0.21; In -0.24 0.92 2.41; O -1.51 -0.95 -2.06; O -1.15 -0.89 2.39; In -0.45 -2.55 -1.07; O -2.92 0.65 0.43; O 1.46 -2.66 -0.28; Zn 1.71 -2.19 1.59; O 0.67 0.73 -3.06; O 2.96 0.02 -1.38; In -2.85 -1.31 1.37", "formation_energy_eV": {"r²SCAN": 1.44, "HSE06": 1.49, "DD-PBE0": 2.18, "HISS": 2.33, "HSE06, relaxed": 1.55}, "of_which_the_images'_correction_in_r²SCAN_eV": 0.29, "formation_energy_at_the_chosen_site,_before_it_settles_eV": {"r²SCAN": 2.28, "HSE06": 2.27, "DD-PBE0": 2.96, "HISS": 3.17}}, {"charge": "+1", "starting_structures": "3, of which 3 gave electrons to the conduction band", "no_form": "r²SCAN found none here, and the hybrids weren't tried."}, {"charge": "0", "starting_structures": "38", "trapped_electrons": {"of_the_highest_filled_level": "In with 4 O has 24% (and gains 0.74 e), In with 4 O has 7% (and gains 0.18 e)", "closest_of_those_metals": "In–In at 3.32 Å, against 3.59 in the perfect film"}, "film's_change": {"furthest_move": "In by 0.36 Å", "bonds_made": "1 In–O"}, "atoms_within_3.5_Å_xyz": "In 1.02 0.00 -1.55; In -0.05 -2.24 0.66; In -0.91 2.03 1.31; In -2.43 -0.14 -0.94; O -1.93 -1.84 0.04; O -0.99 0.72 -2.42; O 1.07 1.63 1.93; In 2.45 0.07 1.43; O 1.46 -1.61 1.83; O -2.60 1.10 0.69; O 0.22 3.01 -0.28; O 3.06 -0.77 -0.56", "trapped_electrons'_Kohn–Sham_level_eV": {"r²SCAN": -0.1, "HSE06": -0.47, "DD-PBE0": -1.15, "HISS": -0.81, "HSE06, relaxed": -0.71}, "formation_energy_eV": {"r²SCAN": 3.51, "HSE06": 3.22, "DD-PBE0": 3.27, "HISS": 3.69, "HSE06, relaxed": 3.2}, "a_lower_form_one_hop_away": {"hop": "the vacancy moves", "barrier_in_r²SCAN_eV": 0.98, "formation_energy_eV": {"r²SCAN": 3.07, "HSE06": 2.77, "DD-PBE0": 2.79, "HISS": 3.09, "HSE06, relaxed": 2.75}}}], "level_(+2/0)_from_the_conduction_edge_eV": {"r²SCAN": 1.04, "HSE06": 0.87, "DD-PBE0": 0.55, "HISS": 0.68, "HSE06, relaxed": 0.82}, "that_level_with_the_lower_forms_one_hop_away_eV": {"r²SCAN": 0.82, "HSE06": 0.64, "DD-PBE0": 0.31, "HISS": 0.38, "HSE06, relaxed": 0.6}, "stable_charge_at_the_conduction_edge,_before_any_hop": {"r²SCAN": "+2", "HSE06": "+2", "DD-PBE0": "+2", "HISS": "+2", "HSE06, relaxed": "+2"}, "those_methods_agree_on_it": true, "levels_with_every_charge_at_the_chosen_site_eV": {"(+2/0)": {"r²SCAN": 0.62, "HSE06": 0.48, "DD-PBE0": 0.16, "HISS": 0.26}}, "notes": ["At charge 0, in r²SCAN, the highest filled level lies over the conduction edge or within 0.3 eV of it, so in a larger cell the band may take its electrons.", "At charge 0, r²SCAN's search found a way under 0.2 eV high on which it gives electrons to the conduction band."], "note_on_the_runs": "A run of rough relaxations has up to four, with the time of all and the steps of the longest.", "run_times": ["rough r²SCAN relaxations of a search, in our DFT code, 34 runs (167 to 168 atoms): 50 to 681 s each on 8 vCPUs (AMD EPYC).", "relaxations with a learned potential, and not DFT, 2 runs (167 atoms): 7 to 10 s each on one shared H100.", "rough r²SCAN relaxations of a search, in our DFT code, 17 runs (167 to 168 atoms): 117 to 1,376 s each on 4 vCPUs (AMD EPYC, AMD EPYC 9755, Intel Xeon).", "r²SCAN relaxation and single point, in our DFT code, 3 runs (167 atoms): 262 to 341 s each on 8 vCPUs (AMD EPYC, AMD EPYC 9755, Intel Xeon).", "single points in HSE06, DD-PBE0, HISS, with the search for lower states, in our DFT code, 2 runs (167 atoms): 38 to 53 s each on one H100.", "HSE06 relaxation and single point, in our DFT code, 2 runs (167 atoms): 22 to 26 s each on one H100.", "single points in HSE06, DD-PBE0, HISS, with the search for lower states, in our DFT code, 2 runs (167 to 168 atoms): 40 to 62 s each on one H200.", "HSE06 relaxation and single point, in our DFT code, 2 runs (167 to 168 atoms): 20 to 31 s each on one H200.", "the molecule O₂ in each method, in our DFT code (2 atoms): 46 s on one H200.", "r²SCAN force constants by finite differences, in our DFT code (168 atoms): 270 s on 8 vCPUs (AMD EPYC).", "r²SCAN relaxation and single point, in our DFT code (168 atoms): 13 s on one H200.", "single points in r²SCAN, HSE06, DD-PBE0, HISS, with the search for lower states, in our DFT code (168 atoms): 127 s on one H200.", "single points in HSE06, with the search for lower states, in our DFT code (168 atoms): 43 s on one H200."]}